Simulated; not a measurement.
{"formula": "PbFePtO6", "space_group": "P-3", "property": "magnetic ordering temperature, exchange couplings and magnons", "method": {"name": "r²SCAN fit to collinear orders' energies, with a classical Monte Carlo", "program": "The DFT code and UppASD 6.0.2", "known_error": "On insulators in our tests, it came within a quarter of the measured ordering temperature for 8 of 17, and was mostly too high."}, "notes": ["The couplings are from the energies of collinear orders, with the relaxed crystal held. 11 runs were made, in cells of up to 72 atoms. The k-meshes have 24 to 48 points.", "The magnons are from linear spin-wave theory without anisotropy.", "The Curie–Weiss temperature is much rougher than an ordering temperature, and can have the wrong sign where couplings compete.", "A coupling's neighbours are the number of such pairs that an atom of its first site has, on average.", "With the same couplings, quantum spins S would have mean-field and Curie–Weiss temperatures (S + 1)/S times as large as these classical ones.", "For Cr, Mn, Fe and Ni, r²SCAN's couplings are about 1.2 to 2.2 times too strong (judging by Alaei et al., arXiv:2504.15764). Classical spins order too low, which partly hides that in the temperature.", "The values leave out spin–orbit coupling.", "The remaining notes are on the crystal's structure and ground state.", "The ground state's two gaps alone don't show whether spin–orbit coupling has inverted the bands.", "With spin–orbit coupling a gap in r²SCAN is usually too narrow, unless the bands are inverted, so it needn't be nearer the real one than the gap without.", "r²SCAN can choose the wrong magnetic order, or give one to a crystal that really has none."], "caution": "Some of these results are doubtful; see the notes after them.", "values": {"neel_temperature_K": 57, "mean_field_temperature_K": 75, "curie_weiss_temperature_K": -75, "model_keeps_the_order": true, "magnon_bandwidth_meV": 13, "fastest_magnon_speed_km_per_s": 8.8, "slowest_magnon_speed_km_per_s": 4.9, "mean_spins_with_what_they_induce_μB": {"Fe": 3.0}, "chief_couplings": [{"pair": "Fe–Fe", "distance_Å": 5.56, "neighbours": 3, "spins": "opposed", "J_meV": -3.59}, {"pair": "Fe–Fe", "distance_Å": 5.81, "neighbours": 3, "spins": "opposed", "J_meV": -1.93}, {"pair": "Fe–Fe", "distance_Å": 7.54, "neighbours": 3, "spins": "opposed", "J_meV": -0.94}]}, "structure": {"cell": {"a": 5.085, "c": 9.741}, "sites": [["Pb", "1a", 0, 0, 0], ["Pb", "1b", 0, 0, 0.5], ["Fe", "2d", "1/3", "2/3", 0.2426], ["Pt", "2d", "1/3", "2/3", 0.7641], ["O", "6g", 0.0189, 0.3676, 0.1306], ["O", "6g", 0.0189, 0.6298, 0.3445]], "relaxed_in": "r²SCAN", "starting_structure": "a calculated one from the Alexandria database"}, "ground_state": {"method": "r²SCAN", "program": "dft", "energy_above_hull_meV_per_atom": 51, "magnetic_order": "antiferromagnetic"}, "notes_on_the_results": {"notes": ["They are fitted to E = −Σ J e·e over pairs of unit vectors, so a positive J favours parallel spins. There are 5 couplings, out to 7.7 Å, which take in those of longer bonds. Of the couplings, 2 are too small to tell from none, and taken as none. The fit misses the energies by 0.88 meV per spin, where those energies span 20 meV per spin. So large a misfit could hide weak couplings that matter, so the results are rough.", "All of one atom's couplings add up to: Fe +19.4 meV. In such a sum each counts as positive where it favours this order. In the model, parallel spins lie 19 meV per spin above this order, with the structure held.", "In the model this order is stable against every small turn, so no spiral, canting or other order lies lower.", "The remaining notes are on the crystal's structure and ground state.", "The crystal's relaxation began in space group P-31c with 18 atoms in the primitive cell, and didn't keep that symmetry.", "Against the structure on which the magnetic orders were first compared, the lowest one's relaxation strains the crystal by up to 2.5% and shifts atoms by up to 0.15 Å.", "Without a U, the gap in r²SCAN of a compound with moments on an open d shell can be several times too narrow."]}, "run_times": {"this_property": ["r²SCAN single point, 11 runs (spin-polarised): from 16 s (36 atoms, 48 k-points) to 92 s (72 atoms, 24 k-points) on 16 vCPUs, summing to 7.9 min.", "UppASD, classical Heisenberg Monte Carlo temperature scan with the model's ground state and spin waves (4 spins and 18 couplings per cell, supercells of some thousands of spins): 24 s on 16 vCPUs (AMD EPYC).", "Together these used 2.2 vCPU-hours."]}}